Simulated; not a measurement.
{"reaction": "WCl(NMe2)5 → W(NMe2)5 + Cl", "what": "Loss of Cl from chloropentakis(dimethylamido)tungsten as a radical, in the gas", "ligands": {"NMe2": "dimethylamido"}, "about": "Each species is calculated as one uncharged molecule in vacuum, in its lowest form found, whatever its form in a real solid, liquid or vapour. Molecules are chosen to fill series, and some have never been made.", "series": ["Loss of Cl from WClZ5 as a radical, in the gas", "Loss of Cl from WClₙ(NMe2)₆₋ₙ as a radical, in the gas"], "method": {"program": "The DFT code, in Gaussian basis sets, with all electrons and scalar relativity (X2C).", "structures": "Shapes, conformers and spins were searched with the learned potential OrbMol-v2. The lowest few of each spin were then relaxed in PBE0-D3(BJ), which also gave the harmonic vibrations. That used x2c-TZVPPall on C and H, and the energies' basis on other atoms.", "energies": "Single points on those structures, each with a search for lower electronic states, in x2c-TZVPPall (quadruple zeta from K on) with added diffuse functions, and with no counterpoise correction. Open shells are unrestricted, and so is a singlet where that lowers it. Each species has the spin that is lowest in ωB97M-V, which is the main method. ωB97M(2) is a double hybrid. Its second-order term can fail badly for a partly filled d shell, above all in the first row.", "thermal_terms": "An ideal gas at 1 bar, of rigid rotors with PBE0-D3(BJ)'s unscaled harmonic vibrations. The entropy of modes under about 100 cm⁻¹ is damped by Grimme's formula. Only one conformer counts, so entropies and free energies of floppy molecules are rough. All the methods share these terms, and the spin–orbit shift.", "charges_and_bond_orders": "Intrinsic charges and spin populations come from the DFT code's own form of intrinsic atomic orbitals, and bond orders are Wiberg–Mayer indices in similar orbitals.", "spin_orbit_coupling": "Its shift is that of self-consistent two-component PBE0, in a triple-zeta basis with spin–orbit core potentials on heavy atoms. A light degenerate radical has its first-order lowering instead, and a free F, Cl or Br atom has its hydride's shift plus that lowering (an atom's from the DFT code's built-in PBE atom)."}, "check_against_measurements": "On 30 measured transition metals' bond enthalpies (nearly all to F, Cl or methyl, and none of them to Zr or Hf), ωB97M-V is off by a mean of 18 kJ/mol (4.8%), and passes the marks that were set beforehand. Its changes between like molecules are 23% off, and 47 of the 49 clear ones have the right sign. The other methods' mean errors are PBE0-D3(BJ) 3.7%, r²SCAN-D4 6.2%, ωB97M(2) 5.3%, CCSD(T) 3.8% on 25. CCSD(T)'s leaves out 1 case with a free Cu atom or opposed spins, withheld by a rule made after this check showed that such values can be far off.", "check_of_the_search": "Of 139 random reactions that were searched again, with 2.5 times the effort and other random starts, 0 of 263 species and 2 of 32 saddles came out over 4 kJ/mol lower. The largest fall in a barrier was 41 kJ/mol (13%). The reaction enthalpies moved by a mean of 0.1 kJ/mol (0.04%). That leaves out 1 whose repeat hadn't ended.", "doubts": ["Some of these results are doubtful; see the notes after them."], "products_less_reactants": {"enthalpy_at_298_K_kJ_per_mol": {"ωB97M-V": 329.6, "PBE0-D3(BJ)": 342.0, "r²SCAN-D4": 375.5, "ωB97M(2)": 362.0}, "agreement": "The 4 values agree on its sign. They span 46 kJ/mol, or 14% of ωB97M-V's.", "its_parts_kJ_per_mol": {"ωB97M-V electronic energy": 339.8, "spin–orbit shift": -5.7, "PBE0-D3(BJ) zero-point energy": -6.1, "heating to 298 K": 1.6}, "PBE0-D3(BJ)_entropy_at_298_K_J_per_mol_K": 138, "ωB97M-V_Gibbs_energy_at_1_bar_kJ_per_mol": {"298 K": 289, "500 K": 260, "700 K": 232}, "D3(BJ)_dispersion's_part_of_PBE0's_value_kJ_per_mol": 16.6}, "the_broken_bond_in_PBE0-D3(BJ)": {"ligand": "Cl", "distances_Å": {"W–Cl": 2.477}, "bond_order": 0.52, "relaxed_force_constant_N_per_m": 104, "ligand's_intrinsic_charge_e": -0.55, "ligand's_Bader_charge_e": -0.68, "electronic_energy_to_part_the_unrelaxed_fragments_kJ_per_mol": 451, "their_relaxation_afterwards_kJ_per_mol": {"the rest": -99, "the ligand": 0}}, "ceilings_on_the_rate": {"method": "A rough ceiling, as no path was searched: the equilibrium constant, times the rate at which the two products would rejoin if every collision of hard spheres 5 Å across did so, and at most kT/h. A barrier to rejoining, a change of spin or the need to line up makes the real rate lower, perhaps by powers of ten. It's the forward rate alone, in the high-pressure limit, so a small molecule at a reactor's pressure can be far slower, and a surface far faster. The rates aren't checked against measurements, and an error of 10 kJ/mol changes one 8-fold at 300 °C. The methods share their entropies, whose error can be tenfold too, and isn't in the spread.", "200 °C": {"log10_of_the_rate_per_s": {"ωB97M-V": -19.3, "PBE0-D3(BJ)": -20.7, "r²SCAN-D4": -24.4, "ωB97M(2)": -22.9}, "spread_across_methods_in_powers_of_ten": 5.1, "in_ωB97M-V": {"set_by": "the products' parting", "ΔH_kJ_per_mol": 329, "log10_of_the_prefactor_of_exp(−ΔH/RT)_per_s": 17.0}}, "300 °C": {"log10_of_the_rate_per_s": {"ωB97M-V": -13.0, "PBE0-D3(BJ)": -14.1, "r²SCAN-D4": -17.2, "ωB97M(2)": -16.0}, "spread_across_methods_in_powers_of_ten": 4.2, "in_ωB97M-V": {"set_by": "the products' parting", "ΔH_kJ_per_mol": 329, "log10_of_the_prefactor_of_exp(−ΔH/RT)_per_s": 17.0}}, "400 °C": {"log10_of_the_rate_per_s": {"ωB97M-V": -8.6, "PBE0-D3(BJ)": -9.5, "r²SCAN-D4": -12.1, "ωB97M(2)": -11.1}, "spread_across_methods_in_powers_of_ten": 3.6, "in_ωB97M-V": {"set_by": "the products' parting", "ΔH_kJ_per_mol": 329, "log10_of_the_prefactor_of_exp(−ΔH/RT)_per_s": 17.0}}}, "species": [{"species": "WCl(NMe2)5", "name": "chloropentakis(dimethylamido)tungsten", "formula": "C10H30ClN5W", "spin": "singlet", "starts_relaxed": {"by the learned potential": 40, "by DFT, until clearly higher": 1}, "in_PBE0-D3(BJ)": {"bonds_to_the_centre": [{"ligand": "Cl", "count": 1, "distances_Å": {"W–Cl": 2.477}, "bond_order": 0.52, "relaxed_force_constant_N_per_m": 104, "ligand's_intrinsic_charge_e": -0.55}, {"ligand": "NMe2", "count": 4, "distances_Å": {"W–N": 2.006}, "bond_order": 0.92, "relaxed_force_constant_N_per_m": 294, "ligand's_intrinsic_charge_e": -0.21}, {"ligand": "NMe2", "count": 1, "distances_Å": {"W–N": 1.969}, "bond_order": 1.0, "relaxed_force_constant_N_per_m": 308, "ligand's_intrinsic_charge_e": -0.17}], "angles_degrees": {"Cl–W–N": [86, 87, 180], "N–W–N": [90, 93, 94, 172, 173]}, "centre's_charge_e": {"intrinsic": 1.58, "Bader": 2.71}, "dipole_moment_D": 4.46, "highest_filled_level_eV": -5.63, "orbital_gap_eV": 4.06, "zero_point_energy_kJ_per_mol": 1086.9, "entropy_at_298_K_J_per_mol_K": 691, "strongest_harmonic_infrared_bands_[cm⁻¹,km/mol]": [[544, 178], [994, 593], [2986, 513], [2994, 450], [3025, 240]], "atoms_Å": "W 0.000 0.000 0.000; Cl -0.673 0.058 -2.383; C 2.087 -2.200 -0.507; N 1.712 -0.812 -0.657; C 2.567 -0.204 -1.649; H 1.997 -2.742 -1.457; H 1.469 -2.697 0.237; H 3.137 -2.281 -0.195; H 2.374 0.861 -1.729; H 2.376 -0.646 -2.635; H 3.625 -0.367 -1.407; C -3.047 0.244 -0.052; N -1.792 0.818 0.373; C -2.015 2.193 0.759; H -2.938 -0.814 -0.269; H -3.394 0.732 -0.972; H -3.821 0.383 0.714; H -2.429 2.777 -0.074; H -1.094 2.664 1.091; H -2.747 2.247 1.576; C 1.923 2.302 0.421; N 0.762 1.827 -0.296; C 0.348 2.821 -1.256; H 2.350 1.529 1.053; H 1.664 3.165 1.050; H 2.704 2.640 -0.274; H 1.107 2.950 -2.040; H -0.581 2.536 -1.740; H 0.221 3.795 -0.766; C -0.988 -2.766 -1.014; N -0.826 -1.822 0.065; C -1.447 -2.343 1.261; H -2.047 -2.869 -1.289; H -0.446 -2.448 -1.899; H -0.636 -3.760 -0.708; H -2.480 -2.659 1.062; H -0.908 -3.230 1.622; H -1.471 -1.604 2.057; C 1.766 -0.606 2.409; N 0.535 -0.046 1.894; C -0.238 0.475 3.002; H 1.563 -1.498 3.016; H 2.441 -0.873 1.602; H 2.271 0.118 3.063; H 0.265 1.341 3.452; H -0.335 -0.284 3.790; H -1.231 0.769 2.680"}}, {"species": "W(NMe2)5", "name": "pentakis(dimethylamido)tungsten", "formula": "C10H30N5W", "spin": "doublet", "⟨S²⟩_in_ωB97M-V": 0.754, "starts_relaxed": {"by the learned potential": 40, "by DFT, until clearly higher": 1}, "in_PBE0-D3(BJ)": {"bonds_to_the_centre": [{"ligand": "NMe2", "count": 2, "distances_Å": {"W–N": 1.998}, "bond_order": 0.89, "relaxed_force_constant_N_per_m": 286, "ligand's_intrinsic_charge_e": -0.31}, {"ligand": "NMe2", "count": 1, "distances_Å": {"W–N": 1.958}, "bond_order": 0.99, "relaxed_force_constant_N_per_m": 321, "ligand's_intrinsic_charge_e": -0.25}, {"ligand": "NMe2", "count": 2, "distances_Å": {"W–N": 2.019}, "bond_order": 0.85, "relaxed_force_constant_N_per_m": 234, "ligand's_intrinsic_charge_e": -0.32}], "angles_degrees": {"N–W–N": [89, 93, 111, 138, 173]}, "centre's_charge_e": {"intrinsic": 1.49, "Bader": 2.45}, "centre's_intrinsic_spin_population": 0.89, "dipole_moment_D": 0.3, "highest_filled_level_eV": -4.02, "orbital_gap_eV": 2.96, "zero_point_energy_kJ_per_mol": 1080.8, "entropy_at_298_K_J_per_mol_K": 664, "strongest_harmonic_infrared_bands_[cm⁻¹,km/mol]": [[973, 364], [996, 274], [2963, 588], [2980, 568], [2997, 277]], "atoms_Å": "W 0.000 0.000 0.000; C 2.994 -0.461 -0.657; N 1.922 -0.450 0.312; C 2.461 -0.896 1.580; H 2.653 -0.143 -1.634; H 3.423 -1.469 -0.752; H 3.811 0.204 -0.345; H 3.234 -0.214 1.961; H 2.938 -1.877 1.453; H 1.683 -0.992 2.332; C -2.157 -1.977 -0.753; N -1.134 -1.585 0.188; C -1.061 -2.520 1.285; H -1.998 -2.995 -1.134; H -2.191 -1.296 -1.601; H -3.143 -1.963 -0.269; H -2.027 -2.628 1.800; H -0.778 -3.515 0.917; H -0.317 -2.209 2.016; C 0.271 -1.560 -2.670; N 0.298 -0.297 -1.975; C 0.770 0.732 -2.871; H -0.453 -1.561 -3.500; H 1.254 -1.781 -3.111; H 0.024 -2.374 -1.993; H 0.859 1.690 -2.357; H 0.087 0.867 -3.723; H 1.750 0.484 -3.304; C -1.256 0.183 2.833; N -0.157 0.494 1.952; C 0.752 1.394 2.620; H -0.927 -0.368 3.728; H -1.737 1.105 3.192; H -2.014 -0.406 2.322; H 0.245 2.303 2.975; H 1.198 0.928 3.511; H 1.564 1.695 1.957; C -1.825 1.785 -1.685; N -1.088 1.614 -0.449; C -1.346 2.765 0.385; H -1.481 2.663 -2.250; H -1.742 0.910 -2.323; H -2.888 1.947 -1.462; H -1.027 3.691 -0.115; H -2.422 2.869 0.586; H -0.828 2.696 1.333"}}, {"species": "Cl", "name": "chlorine atom", "formula": "Cl", "smiles": "[Cl]", "spin": "doublet", "⟨S²⟩_in_ωB97M-V": 0.752}], "notes_on_the_results": {"doubts": ["Without the double hybrid the functionals' values of the reaction energy still span 46 kJ/mol, and no CCSD(T) decides between them."]}, "run_times": ["search over shapes, conformers and spins, with the learned potential OrbMol-v2, 2 runs (46 to 47 atoms): 767 to 1,284 s each on 4 vCPUs (AMD EPYC).", "PBE0-D3(BJ) relaxations and vibrations, in the DFT code (47 atoms): 763 s on 32 vCPUs (AMD EPYC).", "single points in four functionals, with PBE0's charges and bond orders, in the DFT code (47 atoms): 462 s on 32 vCPUs (Intel Xeon).", "PBE0-D3(BJ) relaxations and vibrations, in the DFT code (46 atoms): 10,551 s on 16 vCPUs (Intel Xeon).", "single points in four functionals, with PBE0's charges and bond orders, in the DFT code (46 atoms): 884 s on 16 vCPUs (AMD EPYC).", "PBE0-D3(BJ) relaxations and vibrations, in the DFT code (1 atoms): 5 s on 4 vCPUs (Intel Xeon).", "single points in four functionals, with PBE0's charges and bond orders, in the DFT code (1 atoms): 7 s on 4 vCPUs (Intel Xeon).", "PBE0 single points without and with spin–orbit coupling, in the DFT code, 2 runs (46 to 47 atoms): 73 to 374 s each on 16 vCPUs (AMD EPYC).", "PBE0 single points without and with spin–orbit coupling, in the DFT code (2 atoms): 3 s on 4 vCPUs (AMD EPYC).", "PBE0-D3(BJ) single points of the two unrelaxed fragments, in the DFT code (46 atoms): 78 s on 16 vCPUs (AMD EPYC)."]}